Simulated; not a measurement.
{"formula": "K5SnSb3", "space_group": "P2_1/c", "property": "spin–orbit splittings at the band edges", "method": {"name": "r²SCAN with spin–orbit coupling", "program": "dft", "known_error": "In our tests on 11 semiconductors with no atom heavier than tellurium, r²SCAN's split-off energies were typically 5% under the measured ones (in Carrier and Wei, arXiv:cond-mat/0403409), while its gaps are usually too narrow, and its spin splittings have had only one test against measurement (Sakano et al., arXiv:1205.3005)."}, "notes": ["The bands, and so the gap, were made self-consistent with spin–orbit coupling, with no atom moved.", "The crystal has an inversion, which with time reversal keeps every level twofold, so no band's spins are split.", "Coordinates of k are in the reciprocal axes of the conventional cell.", "The remaining notes are on the crystal's structure and ground state.", "Without spin–orbit coupling, a narrow gap in r²SCAN+rVV10 of a compound of Sb, Te, Hg or Tl can be too wide as well as too narrow."], "structure": {"cell": {"a": 9.79, "b": 8.614, "c": 18.785, "beta": 121.28}, "sites": [["K", "4e", 0.0014, 0.1787, 0.4214], ["K", "4e", 0.06, 0.5014, 0.7581], ["K", "4e", 0.2895, 0.003, 0.0897], ["K", "4e", 0.3188, 0.1665, 0.741], ["K", "4e", 0.4088, 0.5158, 0.0767], ["Sn", "4e", 0.3372, 0.6439, 0.4126], ["Sb", "4e", 0.0727, 0.74, 0.9194], ["Sb", "4e", 0.3474, 0.7353, 0.2706], ["Sb", "4e", 0.3554, 0.1923, 0.9346]], "relaxed_in": "r²SCAN+rVV10", "starting_structure": "a measured one from the Crystallography Open Database"}, "values": {"r²SCAN_gap_without_the_coupling_eV": 0.88, "r²SCAN_gap_with_the_coupling_eV": 0.78, "valence_top_at": "Γ", "conduction_bottom_at": "near k = (0.06, 0.46, −0.04)", "valence_spin_splitting_meV": 0, "valence_spin_splitting_coefficient_α_eV_Å": 0, "conduction_spin_splitting_meV": 0, "conduction_spin_splitting_coefficient_α_eV_Å": 0}, "ground_state": {"method": "r²SCAN+rVV10", "program": "dft", "energy_above_hull_meV_per_atom": 0, "magnetic_order": "none"}, "notes_on_the_results": {"notes": ["Without the coupling, neither edge is a threefold level that lies clear of the other bands, so no split-off energy is given."]}, "run_times": {"this_property": ["r²SCAN single point (36 atoms, 8 k-points): 33 s on 4 vCPUs (AMD EPYC).", "r²SCAN single point (36 atoms, 36 k-points): 26 s on 16 vCPUs (AMD EPYC).", "r²SCAN single point with band energies, 6 runs (36 atoms, 18 k-points): from 21 s (bands at 10 k-points) to 77 s (bands at 67 k-points) on 16 vCPUs (AMD EPYC), summing to 3.8 min.", "r²SCAN+SOC single point with band energies (36 atoms, 18 k-points, with a search for the band edges over many further k-points): 1.8 min on 16 vCPUs (AMD EPYC).", "Together these used 98 vCPU-minutes."]}}